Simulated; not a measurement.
{"material": "amorphous SiO₂/largely crystalline HfO₂ with an oxide layer of 50% La and 50% W, at 10.9×10¹⁴ cations/cm²", "family": "thinner and thicker dipole layers between amorphous silica and largely crystalline hafnia", "design": {"dopant": "W", "codopant": "La", "share": 50, "cations": 12}, "added_cations_1e14_per_cm2": {"La": 5.44, "W": 5.44}, "method": "Learned potentials made this structure. NEP89 quenched the two films, and PET-MAD relaxed them, and then, with every mass set to 25 u, melted the middle of the stack at 5000 K, held it at 3200 K for 4.5 ps, cooled it to 1400 K in 9 ps and then to 100 K, and relaxed it. r²SCAN at 500 eV (PAW, Γ point, dipole correction) then relaxed it for up to 12 steps, towards 0.12 eV/Å. Atoms tagged 0 stayed where the potentials put them, and those tagged 2 moved as one body. The undoped stacks' and crystalline oxides' values were calculated beforehand in the DFT code, with the same PAW files. A threshold shift is the vacuum step of a blank, which is the same stack with a layer of HfO₂, less this stack's. The blank's layer has as many cations as this one. What HSE06 adds to the blank is taken from a blank with eight. No cell was tested for whether bonds still join the silica to the hafnia.", "check_against_measurements": "At this dose the method failed its check. With La, Al and Y, mean shifts from the blank were 0.37 V off, where predicting no shift gives 0.29, though the three came out in the measured order. From the stack with no layer, which wasn't the check's zero, they were 0.20 V off. The measured values were interpolated or scaled from other doses, and the other elements and quantities are unchecked at this one. Measured with La alone, in other stacks: −55 mV for each 10¹⁴/cm² (Suarez-Segovia et al., IEEE Electron Device Letters), and −0.35 V from a cap of unknown dose (Sato et al., VLSI Symposium 2008). No measured shift was compared for W.", "limits": "There is no silicon channel, gate metal or fixed charge, and the layer was put at the interface by hand. The potentials have no explicit long-range electrostatics. PET-MAD's energies favour large dipoles more than r²SCAN's do, so it probably exaggerates differences between layers. The slab's free faces can set its gap. The melt's height is fixed by an assumed volume for each oxide, which the added thickness mostly repeats.", "note": "This is one small glass. Its step scatters from glass to glass by 0.6 to 1.2 V, depending on the layer, so only the mean of many is a prediction. A state's shares are as the DFT code divides it among the atoms, and another division would give other shares.", "zero_of_the_shifts": "The blank only adds HfO₂ to HfO₂, which should shift nothing, yet its vacuum step lies 0.41 ± 0.05 V from that of the stack with no layer, for an unknown cause. So the zero of these shifts is unsure by about that much, and those from the blank were mostly more negative than the measured ones.", "threshold_shift_of_all_cells_V": {"mean": -0.725, "standard_error": 0.071, "cells": 125, "mean_from_the_stack_with_no_layer": -0.318}, "r2SCAN": {"vacuum_step_hafnia_less_silica_eV": -1.307, "slab_gap_eV": 3.152, "highest_filled_state_shares": {"Si": 0.0, "O": 0.95, "Hf": 0.02, "La": 0.01, "W": 0.01}, "lowest_empty_state_shares": {"Si": 0.01, "O": 0.43, "Hf": 0.02, "La": 0.02, "W": 0.53}, "threshold_shift_V": -0.146, "largest_force_left_eV_per_angstrom": 0.727, "dopants": {"La": {"effective_coordination_number": 6.03, "oxygen_bond_angstrom": 2.453, "share_of_its_oxygens_on_Si": 0.06, "share_of_its_oxygens_on_Hf": 0.62}, "W": {"effective_coordination_number": 4.52, "oxygen_bond_angstrom": 1.833, "share_of_its_oxygens_on_Si": 0.11, "share_of_its_oxygens_on_Hf": 0.37}}, "Si_O_Si_bridges": 46, "oxygens_on_one_Si": 4, "O_O_bonds": 0}, "structure_from_the_learned_potentials": {"cell_angstrom": [10.5, 10.5, 32.0], "elements": "Si O Si O O O O O O Si O O Si O O O Si O O O Si O O O Si O O O O O Si O Si Si Si Si Si Si O O O O O Si Si O O O Si O O Si O Si Si O O Si O Si O O O O Si O O O O O Si O O O O Hf O O O O Hf O O Hf O Hf Hf O O O O O Hf O Hf O Hf O Hf Hf Hf O Hf O Hf O Hf O Hf O O Hf O O Hf O Hf O O O O O O Hf Hf Hf Hf O O O O Hf O O O O O O O O O Hf O O La O O O La O La O O W La O O O O O O O La O O O W O W O O O O O W O La W O W O O O", "tags": "110101100111101110000000111110101111000111001001001010011001101110010001122221121222121211112112111212122211222112112211121112211222222211112212111111111111111111111111111111111111111", "positions_angstrom": [[9.004, 3.559, 12.505], [10.175, 0.045, 11.068], [9.562, 9.841, 6.504], [10.162, 7.796, 12.075], [8.583, 8.67, 5.896], [9.197, 7.285, 9.735], [9.39, 3.108, 17.533], [3.155, 3.699, 8.06], [9.185, 4.072, 5.8], [3.774, 5.57, 11.449], [2.011, 0.18, 10.061], [2.311, 9.351, 12.192], [7.595, 7.275, 9.558], [2.905, 9.26, 7.792], [3.774, 8.734, 10.132], [6.167, 3.253, 10.113], [2.433, 9.232, 9.364], [1.441, 1.63, 7.495], [7.373, 2.01, 5.979], [2.531, 6.176, 7.509], [7.741, 3.559, 6.431], [5.068, 5.57, 7.789], [2.299, 7.861, 5.569], [6.284, 1.317, 8.251], [1.28, 0.019, 11.537], [1.321, 3.25, 9.839], [1.251, 1.015, 12.837], [5.301, 5.08, 11.724], [6.808, 8.09, 10.699], [8.574, 0.166, 7.521], [6.729, 9.029, 11.989], [7.752, 3.458, 8.086], [3.709, 8.594, 11.75], [7.128, 2.397, 9.138], [6.58, 4.665, 10.806], [8.753, 0.84, 11.269], [7.122, 0.737, 6.994], [2.515, 6.272, 5.892], [0.587, 4.054, 7.515], [9.801, 9.959, 13.635], [8.737, 3.993, 14.025], [3.57, 5.712, 9.858], [2.121, 0.061, 5.591], [1.067, 1.28, 5.926], [9.355, 8.436, 13.354], [4.037, 5.784, 5.415], [10.129, 0.573, 5.592], [1.167, 8.261, 9.788], [3.575, 5.255, 8.344], [0.416, 9.106, 7.016], [8.835, 1.961, 12.429], [7.108, 8.424, 6.595], [7.926, 4.409, 11.659], [5.492, 5.781, 6.229], [1.964, 9.177, 6.466], [7.674, 8.353, 13.171], [5.137, 9.155, 12.369], [1.657, 3.068, 8.231], [7.347, 8.009, 8.155], [1.17, 4.354, 11.05], [6.993, 5.78, 9.708], [6.373, 9.893, 6.436], [3.583, 7.02, 12.134], [0.027, 3.878, 12.078], [0.08, 7.311, 10.556], [0.985, 2.749, 5.217], [1.237, 5.369, 5.344], [8.337, 1.668, 9.932], [6.233, 7.219, 5.963], [6.572, 4.59, 5.903], [0.334, 4.105, 5.914], [7.476, 10.411, 11.635], [5.435, 8.708, 19.144], [2.332, 8.161, 24.962], [0.569, 3.228, 26.778], [4.081, 7.048, 25.249], [5.826, 5.641, 24.763], [1.433, 10.187, 21.845], [0.649, 1.26, 18.355], [7.585, 0.421, 26.714], [2.096, 5.269, 22.784], [4.077, 3.232, 26.776], [0.575, 0.419, 26.72], [4.075, 1.797, 25.251], [0.337, 8.446, 18.755], [0.581, 7.045, 25.256], [9.182, 3.04, 22.284], [7.573, 3.231, 26.773], [7.989, 4.641, 22.432], [2.756, 1.167, 20.322], [0.751, 6.942, 23.16], [1.927, 1.67, 15.266], [9.323, 4.38, 26.351], [2.836, 8.771, 20.007], [2.258, 1.584, 22.216], [2.319, 0.384, 24.766], [5.898, 0.572, 22.548], [3.954, 9.738, 15.347], [1.137, 4.451, 20.133], [2.323, 4.38, 26.351], [4.258, 10.287, 19.541], [5.825, 2.912, 24.956], [6.131, 3.075, 20.246], [4.073, 5.672, 26.717], [0.571, 1.794, 25.249], [4.087, 8.48, 26.777], [5.989, 5.673, 22.629], [4.956, 4.341, 19.026], [5.826, 4.382, 26.345], [7.58, 8.48, 26.775], [5.831, 8.164, 24.954], [6.632, 8.322, 20.715], [4.066, 1.487, 23.109], [9.324, 5.64, 24.77], [9.372, 1.772, 19.156], [9.853, 8.047, 21.252], [9.334, 9.633, 26.347], [9.334, 8.162, 24.962], [10.439, 2.905, 20.535], [3.978, 6.42, 23.196], [7.563, 7.052, 23.111], [0.586, 8.477, 26.783], [0.116, 4.628, 22.444], [1.255, 10.195, 19.578], [9.329, 6.274, 22.229], [7.576, 1.796, 25.245], [5.834, 9.63, 26.346], [8.03, 2.588, 20.614], [2.369, 3.568, 21.741], [5.828, 0.388, 24.763], [7.572, 5.673, 26.723], [7.581, 7.048, 25.25], [4.077, 0.421, 26.719], [2.322, 2.908, 24.966], [9.329, 0.387, 24.759], [2.317, 5.636, 24.767], [8.043, 0.601, 18.088], [6.751, 9.391, 16.259], [0.354, 1.844, 23.083], [5.164, 7.145, 14.847], [0.575, 5.669, 26.728], [2.332, 9.63, 26.351], [2.298, 6.079, 20.965], [9.323, 2.915, 24.957], [3.947, 6.632, 19.126], [8.073, 8.773, 19.286], [7.665, 1.708, 23.094], [10.15, 5.81, 19.998], [9.6, 10.0, 22.507], [6.915, 3.078, 18.277], [2.808, 8.38, 22.22], [5.444, 3.987, 21.822], [9.852, 0.224, 20.314], [9.317, 7.479, 19.349], [0.622, 7.492, 16.395], [9.488, 7.551, 14.712], [0.722, 9.878, 15.752], [2.793, 10.41, 18.152], [2.587, 4.533, 11.868], [4.652, 3.621, 16.391], [0.713, 5.824, 10.539], [4.808, 9.557, 21.679], [7.314, 7.186, 15.733], [5.354, 6.794, 21.08], [5.131, 0.903, 17.878], [5.522, 1.259, 20.61], [9.195, 3.712, 15.855], [6.967, 1.72, 15.742], [5.913, 4.316, 17.366], [9.816, 1.954, 15.194], [3.108, 7.524, 17.076], [2.083, 4.25, 18.493], [7.912, 6.66, 20.524], [10.451, 4.897, 15.89], [3.708, 8.035, 15.418], [2.202, 7.609, 14.578], [2.676, 2.111, 17.436], [6.673, 0.531, 16.961], [9.061, 6.882, 17.621], [0.555, 0.732, 14.616], [7.549, 4.62, 16.235], [7.322, 9.735, 21.991], [5.801, 6.143, 17.418]]}, "structure_after_r2SCAN": {"cell_angstrom": [10.5, 10.5, 32.0], "elements": "Si O Si O O O O O O Si O O Si O O O Si O O O Si O O O Si O O O O O Si O Si Si Si Si Si Si O O O O O Si Si O O O Si O O Si O Si Si O O Si O Si O O O O Si O O O O O Si O O O O Hf O O O O Hf O O Hf O Hf Hf O O O O O Hf O Hf O Hf O Hf Hf Hf O Hf O Hf O Hf O Hf O O Hf O O Hf O Hf O O O O O O Hf Hf Hf Hf O O O O Hf O O O O O O O O O Hf O O La O O O La O La O O W La O O O O O O O La O O O W O W O O O O O W O La W O W O O O", "tags": "110101100111101110000000111110101111000111001001001010011001101110010001122221121222121211112112111212122211222112112211121112211222222211112212111111111111111111111111111111111111111", "positions_angstrom": [[9.088, 3.567, 12.586], [10.249, 0.091, 11.041], [9.562, 9.841, 6.504], [10.263, 7.682, 11.965], [8.583, 8.67, 5.896], [9.296, 7.248, 9.602], [9.983, 2.799, 17.476], [3.155, 3.699, 8.06], [9.185, 4.072, 5.8], [3.81, 5.564, 11.443], [2.08, 0.162, 10.039], [2.402, 9.35, 12.167], [7.684, 7.252, 9.537], [2.905, 9.26, 7.792], [3.868, 8.729, 10.143], [6.247, 3.25, 10.161], [2.515, 9.216, 9.375], [1.441, 1.63, 7.495], [7.373, 2.01, 5.979], [2.531, 6.176, 7.509], [7.741, 3.559, 6.431], [5.068, 5.57, 7.789], [2.299, 7.861, 5.569], [6.284, 1.317, 8.251], [1.36, 0.033, 11.518], [1.351, 3.197, 9.838], [1.397, 1.044, 12.788], [5.342, 5.096, 11.721], [6.977, 8.068, 10.724], [8.574, 0.166, 7.521], [6.876, 8.985, 12.028], [7.752, 3.458, 8.086], [3.802, 8.573, 11.766], [7.154, 2.386, 9.147], [6.654, 4.661, 10.861], [8.82, 0.858, 11.281], [7.122, 0.737, 6.994], [2.515, 6.272, 5.892], [0.587, 4.054, 7.515], [10.147, 9.8, 13.536], [9.006, 4.019, 14.133], [3.6, 5.717, 9.855], [2.121, 0.061, 5.591], [1.067, 1.28, 5.926], [9.569, 8.316, 13.298], [4.037, 5.784, 5.415], [10.129, 0.573, 5.592], [1.265, 8.217, 9.743], [3.575, 5.255, 8.344], [0.416, 9.106, 7.016], [8.877, 1.977, 12.449], [7.108, 8.424, 6.595], [7.932, 4.424, 11.831], [5.492, 5.781, 6.229], [1.964, 9.177, 6.466], [7.883, 8.309, 13.173], [5.267, 9.067, 12.394], [1.657, 3.068, 8.231], [7.347, 8.009, 8.155], [1.224, 4.32, 11.026], [7.102, 5.751, 9.745], [6.373, 9.893, 6.436], [3.606, 7.003, 12.149], [0.069, 3.886, 12.044], [0.17, 7.245, 10.445], [0.985, 2.749, 5.217], [1.237, 5.369, 5.344], [8.365, 1.651, 9.93], [6.233, 7.219, 5.963], [6.572, 4.59, 5.903], [0.334, 4.105, 5.914], [7.577, 10.394, 11.683], [5.864, 8.214, 19.326], [2.743, 7.604, 25.07], [0.98, 2.671, 26.885], [4.492, 6.491, 25.356], [6.238, 5.084, 24.87], [1.828, 9.747, 21.955], [1.101, 0.867, 18.43], [7.996, -0.136, 26.821], [2.503, 4.788, 22.838], [4.488, 2.675, 26.883], [0.986, -0.138, 26.827], [4.486, 1.24, 25.358], [0.722, 8.174, 18.766], [0.992, 6.488, 25.363], [9.6, 2.59, 22.27], [7.984, 2.674, 26.88], [8.414, 4.161, 22.556], [3.214, 0.697, 20.474], [1.17, 6.434, 23.301], [2.372, 1.106, 15.24], [9.734, 3.824, 26.458], [3.231, 8.307, 20.114], [2.692, 1.118, 22.348], [2.73, -0.172, 24.873], [6.333, 0.006, 22.7], [4.97, 9.806, 16.023], [1.598, 4.032, 20.079], [2.734, 3.823, 26.458], [4.699, 9.812, 19.735], [6.236, 2.355, 25.063], [6.541, 2.479, 20.288], [4.484, 5.115, 26.824], [0.982, 1.237, 25.356], [4.498, 7.923, 26.884], [6.393, 5.079, 22.724], [5.411, 3.886, 19.156], [6.237, 3.825, 26.452], [7.992, 7.924, 26.882], [6.242, 7.608, 25.061], [7.122, 7.758, 20.854], [4.486, 0.967, 23.238], [9.735, 5.084, 24.877], [9.767, 1.373, 19.099], [10.408, 7.508, 21.338], [9.745, 9.076, 26.454], [9.745, 7.605, 25.069], [10.749, 2.616, 20.45], [4.386, 5.899, 23.265], [7.916, 6.548, 23.196], [0.997, 7.92, 26.89], [0.494, 4.252, 22.324], [1.667, 9.814, 19.665], [9.73, 5.872, 22.432], [7.987, 1.24, 25.352], [6.245, 9.073, 26.453], [8.42, 1.994, 20.717], [2.728, 3.074, 21.861], [6.239, -0.169, 24.87], [7.983, 5.116, 26.83], [7.992, 6.491, 25.357], [4.488, -0.136, 26.826], [2.733, 2.352, 25.073], [9.74, -0.17, 24.866], [2.728, 5.079, 24.874], [8.386, 0.269, 18.008], [7.325, 8.707, 16.515], [0.744, 1.404, 23.146], [5.442, 7.13, 14.899], [0.986, 5.112, 26.835], [2.743, 9.073, 26.458], [2.751, 5.59, 21.026], [9.734, 2.358, 25.064], [4.377, 6.249, 19.212], [8.518, 8.343, 19.514], [8.086, 1.157, 23.195], [10.912, 5.492, 19.385], [9.992, 9.597, 22.532], [7.568, 2.84, 18.459], [3.138, 7.905, 22.325], [5.956, 3.372, 21.915], [10.275, -0.102, 20.369], [9.8, 7.028, 19.322], [0.953, 7.513, 16.362], [9.808, 7.38, 14.602], [0.566, 9.804, 15.894], [3.25, 9.959, 18.275], [2.633, 4.511, 11.855], [5.256, 3.096, 16.531], [0.792, 5.757, 10.421], [5.229, 8.97, 21.848], [7.708, 6.698, 15.595], [5.928, 6.138, 21.094], [5.627, 0.564, 18.24], [5.965, 0.688, 20.809], [9.689, 3.598, 15.915], [7.166, 0.993, 15.708], [6.388, 3.938, 17.555], [10.259, 1.949, 15.033], [3.533, 7.317, 17.157], [2.677, 3.624, 18.582], [8.593, 6.074, 20.549], [10.872, 4.869, 15.964], [4.267, 8.194, 15.73], [2.779, 8.302, 14.78], [3.232, 1.605, 17.452], [6.931, -0.082, 17.012], [9.387, 6.747, 17.547], [0.825, 0.541, 14.605], [8.025, 4.313, 16.41], [7.742, 9.15, 22.171], [6.155, 5.745, 17.441]]}, "run_times": ["melt and quench of 2 cells with the learned potential PET-MAD, 64 runs (183 atoms): 2,870 to 6,989 s each on 4 vCPUs (AMD EPYC, Intel Xeon).", "r²SCAN relaxation, 127 runs (183 atoms): 169 to 1,057 s each on 16 vCPUs (AMD EPYC, Intel Xeon).", "HSE06 single point, 3 runs (183 atoms): 567 to 1,254 s each on 16 vCPUs (AMD EPYC, Intel Xeon)."]}